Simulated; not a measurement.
{"formula": "Pd7Ge2Sb", "space_group": "I4/mmm", "property": "Bader charges", "method": {"name": "r²SCAN, with Bader's analysis of the density", "program": "our DFT code", "known_error": "In our tests on over 100 crystals, our DFT code's and VASP's mean charges of an element differed by 0.01 e in the median, and by about 0.3 e at most, in perchlorates, where our DFT code's match a calculation with all the electrons."}, "notes": ["A Bader charge is not an oxidation state: in a salt it's usually smaller, and in an alloy it also counts how the atoms share the space.", "Our own script averages the atoms' charges, and gives any maximum of the density on a bond between two like atoms of a non-metal or metalloid to those atoms.", "Electrons between the atoms, as in an electride, count as an atom's unless the density has a maximum there.", "The values leave out spin–orbit coupling."], "structure": {"cell": {"a": 4.028, "c": 20.092}, "sites": [["Pd", "2a", 0, 0, 0], ["Pd", "4d", 0, 0.5, 0.25], ["Pd", "8g", 0, 0.5, 0.1019], ["Ge", "4e", 0, 0, 0.1742], ["Sb", "2b", 0, 0, 0.5]], "relaxed_in": "r²SCAN", "starting_structure": "a calculated one from the Alexandria database"}, "values": {"mean_charges_e": {"Pd": -0.22, "Ge": 0.51, "Sb": 0.53}, "mean_basin_volumes_Å3": {"Pd": 17.0, "Ge": 12.8, "Sb": 18.0}}, "ground_state": {"method": "r²SCAN", "program": "our DFT code", "energy_above_hull_meV_per_atom": 35, "magnetic_order": "none"}, "run_times": {"this_property": ["Our DFT code, r²SCAN single point with Bader charges (10 atoms, 576 k-points): 44 s on 4 vCPUs (Intel Xeon)."]}}